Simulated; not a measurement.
{"formula": "Cs4Th3PuS8", "space_group": "R-3m", "property": "orbital make-up of the electronic states", "method": {"name": "r²SCAN+rVV10, with Löwdin's projections of the states", "program": "our DFT code", "known_error": "In our tests on 61 crystals, our DFT code and VASP agreed within 0.05 eV on a centre and 1 point on a share nine times in ten, but another choice of orbitals often changes a share by 10 to 60% of itself, and typically moves a centre by 0.1 eV, or by 0.3 for an early metal's d and 0.7 for a metal's p."}, "notes": ["Our DFT code projects the states on free atoms' orbitals, made orthogonal by Löwdin's method, and our own script averages over energy, so counts and shares are approximate.", "A shell's centre is the mean energy of the middle 80% of its filled states, over all its element's atoms, and its marks are the means around their 10% and 90% points. Its count includes its share of the bonds, so a formally empty shell has one too.", "Energies are from the Fermi level, and states are counted down to −12 eV, or −17 for Cs 5p, Th 6d, Pu 6d and S 3p. A shell may have gaps between its marks, so its centre is a mean and needn't be a level. Weight in a distant band can pull a mark far out, and the centre too.", "In reality the 5f states of Pu are much changed by spin–orbit coupling and by correlation, which are left out, so their figures are only a rough guide.", "Densities of states are of both spins, and are converged to about 5%, except beside narrow peaks and in dips. Those at the Fermi level are averaged over about 0.1 eV, so beside a steep edge they take in its tail.", "The empty d shell of Cs isn't projected on, though those of Ca, Sr and Ba are. So the other atoms' figures take in part of that weight, and can read up to about a fifth higher than they would beside one of those three.", "The rest of the states lies in shells that aren't named, such as most elements' outer s, or in no orbital, as between the atoms. Most metals' empty p shells aren't projected on, so their neighbours' counts and shares take in part of that weight.", "The d shells of Th and Pu are wide enough to take in part of the neighbours' states, so their weight in the filled states and at the Fermi level can be too high.", "The f shell of Th is empty in the free atom, so its count is mixed in from other states, and its weight in the filled states and at the Fermi level depends much on the projection.", "These states are calculated without spin–orbit coupling, which would split Cs 5p, Th 5f and Th 6d.", "The remaining notes are on the crystal's structure and ground state.", "A partly filled 5f shell has several states in r²SCAN, and a calculation can end in one that is up to 0.1 eV per atom above the lowest, with another gap and another ranking of the magnetic orders. In our tests, r²SCAN's volumes for metals with moments on plutonium ran from 6% too small to 10% too large.", "The ground state's moments on plutonium are the spins alone, without the orbital moments that spin–orbit coupling brings. The real moments on plutonium, and their order, may be quite different, and in many such metals they vanish.", "DFT can miss strong correlation in the 5f bands of plutonium, so the real states at the Fermi level may be quite different.", "r²SCAN+rVV10 can give a metal moments that are too large, or that the real one lacks, and can choose the wrong order."], "structure": {"cell": {"a": 8.319, "c": 24.197}, "sites": [["Cs", "3a", 0, 0, 0], ["Cs", "9e", 0.5, 0, 0], ["Th", "9d", 0.5, 0, 0.5], ["Pu", "3b", 0, 0, 0.5], ["S", "6c", 0, 0, 0.2305], ["S", "18h", 0.1644, 0.8356, 0.1036]], "relaxed_in": "r²SCAN+rVV10", "starting_structure": "a calculated one from the Alexandria database"}, "values": {"filled_shells": {"Cs 5p": {"electrons_per_atom": 5.9, "centre_eV": -10.44, "lower_mark_eV": -11.0, "upper_mark_eV": -10.0}, "Th 6d": {"electrons_per_atom": 2.5, "centre_eV": null, "lower_mark_eV": null, "upper_mark_eV": -0.3}, "Th 5f": {"electrons_per_atom": 0.5, "centre_eV": -3.55, "lower_mark_eV": -4.8, "upper_mark_eV": -0.8}, "Pu 6d": {"electrons_per_atom": 1.9, "centre_eV": null, "lower_mark_eV": null, "upper_mark_eV": -1.7}, "Pu 5f": {"electrons_per_atom": 5.6, "centre_eV": -0.76, "lower_mark_eV": -1.7, "upper_mark_eV": -0.3}, "S 3p": {"electrons_per_atom": 4.7, "centre_eV": -4.26, "lower_mark_eV": -5.3, "upper_mark_eV": -3.5}}, "states_at_the_fermi_level_per_eV_per_atom": 0.44, "mean_states_per_eV_per_atom_in_ranges_from_the_fermi_level": {"−1.5 to 0 eV": 0.33, "−0.3 to 0 eV": 0.44, "0 to 0.3 eV": 0.61, "0 to 1.5 eV": 1.22}, "shares_at_the_fermi_level_percent": {"Th 6d": 44, "Pu 5f": 11, "Th 5f": 11, "Pu 6d": 9, "S 3p": 8, "the rest": 16}, "states_at_the_fermi_level_per_eV_per_atom_of_its_element": {"Th 6d": 1.04, "Th 5f": 0.26, "Pu 6d": 0.65, "Pu 5f": 0.81, "S 3p": 0.075}}, "ground_state": {"method": "r²SCAN+rVV10", "program": "our DFT code", "energy_above_hull_meV_per_atom": 38, "magnetic_order": "antiferromagnetic"}, "notes_on_the_results": {"notes": ["Part of Th 6d lies far down, among the s bands, which pull its lower mark down to −12.8 eV, and can pull its centre too, which comes out at −4.83 eV, so neither is given as a value.", "Part of Pu 6d lies far down, among the s bands, which pull its lower mark down to −13.9 eV, and can pull its centre too, which comes out at −5.84 eV, so neither is given as a value.", "Within 1.5 eV of the Fermi level the density of states, per eV and atom and averaged over about 0.1 eV, is highest (2.89) at the upper end of that range. Unaveraged, it is under 0.002, as in a gap or a very light band, from about −3.22 to −1.12 eV."]}, "run_times": {"this_property": ["Our DFT code, r²SCAN+rVV10 single point with density of states (32 atoms, 60 k-points, 336-point k-mesh for the density of states, spin-polarised): 8.6 min on 16 vCPUs (Intel Xeon)."]}}